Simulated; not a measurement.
{"formula": "HfZrTiPd4P4", "space_group": "Pm", "property": "orbital make-up of the electronic states", "method": {"name": "r²SCAN, with Löwdin's projections of the states", "program": "our DFT code", "known_error": "In our tests on 61 crystals, our DFT code and VASP agreed within 0.05 eV on a centre and 1 point on a share nine times in ten, but another choice of orbitals often changes a share by 10 to 60% of itself, and typically moves a centre by 0.1 eV, or by 0.3 for an early metal's d and 0.7 for a metal's p."}, "notes": ["Our DFT code projects the states on free atoms' orbitals, made orthogonal by Löwdin's method, and our own script averages over energy, so counts and shares are approximate.", "A shell's centre is the mean energy of the middle 80% of its filled states, over all its element's atoms, and its marks are the means around their 10% and 90% points. Its count includes its share of the bonds, so a formally empty shell has one too.", "Energies are from the Fermi level, and states are counted down to −12 eV, or −17 for Hf 5d, Zr 4d, Ti 3d and P 3p. A shell may have gaps between its marks, so its centre is a mean and needn't be a level. Weight in a distant band can pull a mark far out, and the centre too.", "Densities of states are of both spins, and are converged to about 5%, except beside narrow peaks and in dips. Those at the Fermi level are averaged over about 0.1 eV, so beside a steep edge they take in its tail.", "The rest of the states lies in shells that aren't named, such as most elements' outer s, or in no orbital, as between the atoms. Most metals' empty p shells aren't projected on, so their neighbours' counts and shares take in part of that weight.", "These states are calculated without spin–orbit coupling, which would split Hf 5d."], "values": {"filled_shells": {"Hf 5d": {"electrons_per_atom": 3.0, "centre_eV": -3.41, "lower_mark_eV": null, "upper_mark_eV": -0.9}, "Zr 4d": {"electrons_per_atom": 3.1, "centre_eV": -3.22, "lower_mark_eV": -8.1, "upper_mark_eV": -0.8}, "Ti 3d": {"electrons_per_atom": 2.9, "centre_eV": -2.37, "lower_mark_eV": -6.4, "upper_mark_eV": -0.6}, "Pd 4d": {"electrons_per_atom": 9.2, "centre_eV": -4.03, "lower_mark_eV": -6.1, "upper_mark_eV": -1.8}, "P 3p": {"electrons_per_atom": 3.8, "centre_eV": -4.34, "lower_mark_eV": -6.7, "upper_mark_eV": -1.2}}, "states_at_the_fermi_level_per_eV_per_atom": 0.12, "mean_states_per_eV_per_atom_in_ranges_from_the_fermi_level": {"−1.5 to 0 eV": 0.48, "−0.3 to 0 eV": 0.13, "0 to 0.3 eV": 0.23, "0 to 1.5 eV": 0.54}, "shares_at_the_fermi_level_percent": {"Ti 3d": 28, "Pd 4d": 21, "P 3p": 21, "Zr 4d": 15, "Hf 5d": 9, "the rest": 5}, "states_at_the_fermi_level_per_eV_per_atom_of_its_element": {"Hf 5d": 0.12, "Zr 4d": 0.19, "Ti 3d": 0.36, "Pd 4d": 0.067, "P 3p": 0.066}}, "structure": {"cell": {"a": 6.38, "b": 3.756, "c": 7.437, "beta": 91.11}, "sites": [["Hf", "1a", 0, 0, 0], ["Zr", "1b", 0.0753, 0.5, 0.372], ["Ti", "1b", 0.575, 0.5, 0.5129], ["Pd", "1a", 0.3958, 0, 0.2465], ["Pd", "1a", 0.8929, 0, 0.6287], ["Pd", "1b", 0.1896, 0.5, 0.7491], ["Pd", "1b", 0.6817, 0.5, 0.1138], ["P", "1a", 0.3118, 0, 0.5639], ["P", "1a", 0.7799, 0, 0.3158], ["P", "1b", 0.2835, 0.5, 0.0623], ["P", "1b", 0.7652, 0.5, 0.803]], "relaxed_in": "r²SCAN", "starting_structure": "a calculated one from the Open Quantum Materials Database"}, "ground_state": {"method": "r²SCAN", "program": "our DFT code", "energy_above_hull_meV_per_atom": 21, "magnetic_order": "none"}, "notes_on_the_results": {"notes": ["Part of Hf 5d lies far down, among the s bands, which pull its lower mark down to −8.6 eV, so that isn't given as a value.", "Within 1.5 eV of the Fermi level the density of states, per eV and atom and averaged over about 0.1 eV, is highest (0.81) at +1.25 eV. Within 1.5 eV of the Fermi level it is lowest (0.10) at −0.05 eV."]}, "run_times": {"this_property": ["Our DFT code, r²SCAN single point with density of states (11 atoms, 300 k-points, 1,782-point k-mesh for the density of states): 86 s on 16 vCPUs (AMD EPYC)."]}}